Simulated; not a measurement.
{"formula": "Ca2PtAlO6", "space_group": "P2_1/c", "property": "lattice thermal conductivity", "of": {"temperature_K": 300}, "method": {"name": "the phonons' Boltzmann equation with three-phonon, four-phonon and isotope scattering but none by electrons, and wave-like tunnelling between branches, on forces from r²SCAN", "program": "The DFT code, phono3py 4.13 and FourPhonon 1.3, with our own scripts for the force constants", "known_error": "In our test on six metals, against the lattice's part in published calculations that have the electrons' scattering, three came within 15% and three were about 2 to 4 times too high, and four carbides and nitrides that we checked for their high values were 4 to 9 times too high."}, "notes": ["The crystal is taken as perfectly ordered, and any mixing of its elements on one kind of site, as in a solid solution, would usually lower the conductivity, and greatly if their masses differ widely.", "The conductivity is a mean over directions, for the perfect lattice as it is at 0 K, whether or not that survives to this temperature.", "The force constants were fitted to the forces in 70 randomly displaced supercells, without the long-range forces of Born charges, which need a gap.", "In r²SCAN the crystal has no gap, or one of under 0.1 eV. Heat that electrons carry, which is most of a good metal's, is left out, and so is their scattering of phonons. In our test, InAs, InSb and black phosphorus, whose calculated gaps are under 0.1 eV, came within 13% of their measured conductivities. Cu, TiC and θ-TaN came within 15% of the lattice's part in published calculations that have that scattering, but W was 4 times as high. Al was about 2 to 3.5 times as high as published even without it. TiN, HfN, TaC and NbC, which were checked for their high values, were 4 to 9 times as high as published lattice parts.", "The strongest bonds set the cubic forces' share, which says little of a loosely held atom.", "The carriers' medians are weighted by the heat that each mode carries, and that of the free path needn't be the product of the other two. These medians follow whichever modes still carry the heat, so more scattering can raise them.", "Branches are counted from the lowest at each wavevector.", "The phonons' mesh has 315 wavevectors, and a listed mode's share of the heat is that of all its equivalent wavevectors together. The modes nearest Γ also stand for the longer waves that the mesh misses, so their shares, and those of the lowest frequencies, depend on the mesh.", "Tunnelling between branches is in the conductivity, and is left out of the shares of the heat and of the medians.", "The heat capacity and the diffusivity too are the vibrations' alone.", "The supercells' electrons are smeared by 0.2 eV, which weakens any anomaly that comes from the Fermi surface.", "Wavevectors q are in the reciprocal axes of the conventional cell.", "The values leave out spin–orbit coupling."], "structure": {"cell": {"a": 5.312, "b": 5.4, "c": 9.214, "beta": 125.18}, "sites": [["Ca", "4e", 0.2396, 0.0474, 0.75], ["Pt", "2a", 0, 0, 0], ["Al", "2d", 0.5, 0, 0.5], ["O", "4e", 0.1688, 0.201, 0.4588], ["O", "4e", 0.2574, 0.7126, 0.4569], ["O", "4e", 0.3373, 0.0188, 0.2561]], "relaxed_in": "r²SCAN", "starting_structure": "a calculated one from the Alexandria database"}, "values": {"conductivity_W_per_m_K": 8.2, "conductivity_by_axis_W_per_m_K": {"a": 7.7, "b": 7.9, "c": 8.7}, "principal_conductivities_W_per_m_K": [7.7, 7.9, 9.0], "isotopically_pure_conductivity_W_per_m_K": 8.2, "conductivity_in_100_nm_grains_W_per_m_K": 5.2, "conductivity_by_axis_within_one_100_nm_grain_W_per_m_K": {"a": 4.8, "b": 5.1, "c": 5.4}, "frequency_below_which_heat_is_carried_in_100_nm_grains_cm-1": {"50%": 92, "90%": 218}, "percent_of_heat_by_the_lowest_three_branches_in_100_nm_grains": 66, "lattice_thermal_diffusivity_mm2_per_s": 2.8, "isochoric_heat_capacity_MJ_per_m3_K": 2.94, "heat_carriers": {"median_free_path_nm": 52, "median_speed_km_per_s": 3.7, "median_lifetime_ps": 14, "percent_of_heat_capacity_that_carries_half_the_heat": 0.6}, "frequency_below_which_heat_is_carried_cm-1": {"50%": 82, "90%": 169}, "percent_of_heat_by_frequency_cm-1": {"0 to 50": 20, "50 to 75": 26, "75 to 100": 24, "100 to 125": 14, "125 to 150": 4, "150 to 175": 3, "175 to 200": 2, "200 to 225": 2, "225 to 250": 1, "over 250": 5}, "percent_of_heat_by_branch": {"1": 20, "2": 26, "3": 31, "4": 4, "5": 4, "6": 2, "7 to 60": 12}, "modes_that_carry_the_most_heat": [{"branch": 3, "at": "q = (0, 1/7, 1/5)", "equivalent_wavevectors": 4, "frequency_cm-1": 89, "speed_km_per_s": 6.6, "lifetime_ps": 20, "percent_of_heat": 4.3}, {"branch": 3, "at": "q = (1/9, 0, −1/5)", "equivalent_wavevectors": 2, "frequency_cm-1": 56, "speed_km_per_s": 6.8, "lifetime_ps": 35, "percent_of_heat": 4.2}, {"branch": 3, "at": "q = (1/9, 0, 0)", "equivalent_wavevectors": 2, "frequency_cm-1": 59, "speed_km_per_s": 6.8, "lifetime_ps": 30, "percent_of_heat": 3.7}, {"branch": 3, "at": "q = (0, 1/7, 0)", "equivalent_wavevectors": 2, "frequency_cm-1": 59, "speed_km_per_s": 6.4, "lifetime_ps": 25, "percent_of_heat": 3.2}, {"branch": 3, "at": "q = (1/9, 1/7, −1/5)", "equivalent_wavevectors": 4, "frequency_cm-1": 83, "speed_km_per_s": 6.5, "lifetime_ps": 14, "percent_of_heat": 3.0}, {"branch": 3, "at": "q = (1/9, 1/7, 0)", "equivalent_wavevectors": 4, "frequency_cm-1": 83, "speed_km_per_s": 6.3, "lifetime_ps": 14, "percent_of_heat": 2.8}, {"branch": 2, "at": "q = (0, 1/7, 0)", "equivalent_wavevectors": 2, "frequency_cm-1": 37, "speed_km_per_s": 4.2, "lifetime_ps": 44, "percent_of_heat": 2.4}, {"branch": 3, "at": "q = (0, 0, 1/5)", "equivalent_wavevectors": 2, "frequency_cm-1": 62, "speed_km_per_s": 6.8, "lifetime_ps": 16, "percent_of_heat": 2.1}], "heat_capacity_weighted_anharmonic_linewidth_percent_of_frequency": 1.5, "cubic_forces_at_classical_thermal_displacements_percent_of_harmonic": 15, "four_phonon_percent_of_heat_carrying_phonons_scattering": 6, "tunnelling_percent_of_conductivity": 5}, "ground_state": {"method": "r²SCAN", "program": "dft", "energy_above_hull_meV_per_atom": 42, "magnetic_order": "none"}, "notes_on_the_results": {"notes": ["The direction of the lowest principal value lies 6° from a.", "The conductivity would be 6% higher without four-phonon scattering, and unchanged in the relaxation-time approximation.", "Our own correction for the longest sound waves, which phono3py's mesh samples poorly, gives 17% of the conductivity.", "The grains' walls are taken to scatter every phonon. The conductivity in grains includes 0.39 W/(m K) of tunnelling, which was calculated again with the walls' scattering added to the modes' widths. The values by axis within one grain include tunnelling.", "Tunnelling isn't calculated again for the mean values without four-phonon scattering and with one isotope of each element, but is held at 0.39 W/(m K).", "By the fitted force constants, the lowest optical mode at Γ is 117 cm⁻¹, moving the atoms mostly along a, with 61% of its kinetic energy on Pt, 18% on O and 18% on Ca; and the lowest mode of the waves that double the cell, at q = (0, 0, 1/2), is 82 cm⁻¹, moving the atoms mostly along a, with 52% of its kinetic energy on Pt, 23% on O and 19% on Ca. A mode can be low because its atoms are heavy, so these shares needn't show which atom is held most loosely.", "A separate calculation of its harmonic spectrum, by frozen waves, found no imaginary mode at its own wavevectors."]}, "run_times": {"this_property": ["Drawing of randomly displaced supercells: 2 s on 4 vCPUs (AMD EPYC).", "r²SCAN single point, 74 runs: from 20 s (60 atoms, 30 k-points) to 1.9 min (100 atoms, 48 k-points) on 16 vCPUs (AMD EPYC), summing to 59 min.", "phono3py and FourPhonon, phonon Boltzmann transport with three-phonon scattering and randomly sampled four-phonon processes, after a fit of force constants to given forces (20 atoms, 315 three-phonon q-points): 5.3 min on 16 vCPUs (AMD EPYC).", "Together these used 17 vCPU-hours."]}}